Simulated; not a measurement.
{"series": "elimination from an adsorbed fragment, as the crystal changes (reaction: SiH₂* → Si* + H₂(g); face: (001)-2×1; cover of the other sites: H; site: the two atoms of one dimer, bridged)", "what_changes": "the crystal", "about": "These values are gathered from the members' own records, and the series may have further members that aren't given here. A pair of members is compared in the methods that have both. The methods disagree on it if two put it in opposite orders, each by more than any stated margin, and it's otherwise too close to tell if one is within that margin. Signs are counted likewise. A percentage is null where the mean size is within the margin. Agreement between methods doesn't show that they're right.", "quantities": [{"quantity": "the largest rise on the whole way from the reactants to the products, any desorption included, in eV", "methods_and_checks": ["Plane-wave PAW DFT on slabs in the DFT code, with no zero-point terms. A learned potential proposed the structures, r²SCAN+rVV10 converged them, and any other method is a single point on those. This sort of step hasn't been checked against measurements. Where 17 of our saddles' energies from the gas were set against experiments, mostly for small molecules on silicon and metals, r²SCAN+rVV10 was off by 0.38 eV on average (70% of their mean size), and too low in 16. On the same structures the error was 0.30 eV (55%) in rev-vdW-DF2, 0.28 eV (51%) in RPBE. RPBE has no dispersion term, so can put a state that dispersion binds, as it does a large adsorbed molecule, far too high. The methods' agreement is therefore also counted without it. A value “on a cluster” is a hybrid's on the slab, corrected to the named method on a cluster that is cut from it, and so isn't independent of that hybrid's."], "members": [{"member": "Ge, bridging the two atoms of one dimer (Ge and Ge)", "note": "Its own record lists a doubt. One of its bonds parts where no saddle was located, so its value may be too low.", "r²SCAN+rVV10": 1.78, "CCSD(T) on a cluster": 1.84, "HSE06-D3(BJ)": 1.73, "rev-vdW-DF2": 1.62, "RPBE": 1.67, "ωB97M-V on a cluster": 1.78}, {"member": "Si, bridging the two atoms of one dimer (Si and Si)", "note": "Its own record lists a doubt.", "r²SCAN+rVV10": 1.91, "CCSD(T) on a cluster": 2.08, "HSE06-D3(BJ)": 1.94, "rev-vdW-DF2": 1.8, "RPBE": 1.84, "ωB97M-V on a cluster": 2.03}], "agreement": {"margin": 0.03, "all methods but CCSD(T) on a cluster and RPBE and ωB97M-V on a cluster": {"on_each_member's_sign": {"agree": 2, "disagree": 0}, "on_each_pair's_order": {"agree": 1, "disagree": 0}}, "all methods": {"on_each_member's_sign": {"agree": 2, "disagree": 0}, "on_each_pair's_order": {"agree": 1, "disagree": 0}}, "HSE06-D3(BJ) against r²SCAN+rVV10": {"on_each_member's_sign": {"agree": 2, "disagree": 0}, "on_each_pair's_order": {"agree": 1, "disagree": 0}, "mean_difference": -0.01, "mean_absolute_difference_as_percent_of_the_mean_size": 2.2, "mean_absolute_difference_in_changes_between_members_as_percent_of_their_mean_size": 61.5}, "rev-vdW-DF2 against r²SCAN+rVV10": {"on_each_member's_sign": {"agree": 2, "disagree": 0}, "on_each_pair's_order": {"agree": 1, "disagree": 0}, "mean_difference": -0.135, "mean_absolute_difference_as_percent_of_the_mean_size": 7.3, "mean_absolute_difference_in_changes_between_members_as_percent_of_their_mean_size": 38.5}, "CCSD(T) on a cluster against r²SCAN+rVV10": {"on_each_member's_sign": {"agree": 2, "disagree": 0}, "on_each_pair's_order": {"agree": 1, "disagree": 0}, "mean_difference": 0.115, "mean_absolute_difference_as_percent_of_the_mean_size": 6.2, "mean_absolute_difference_in_changes_between_members_as_percent_of_their_mean_size": 84.6}, "RPBE against r²SCAN+rVV10": {"on_each_member's_sign": {"agree": 2, "disagree": 0}, "on_each_pair's_order": {"agree": 1, "disagree": 0}, "mean_difference": -0.09, "mean_absolute_difference_as_percent_of_the_mean_size": 4.9, "mean_absolute_difference_in_changes_between_members_as_percent_of_their_mean_size": 30.8}, "ωB97M-V on a cluster against r²SCAN+rVV10": {"on_each_member's_sign": {"agree": 2, "disagree": 0}, "on_each_pair's_order": {"agree": 1, "disagree": 0}, "mean_difference": 0.06, "mean_absolute_difference_as_percent_of_the_mean_size": 3.3, "mean_absolute_difference_in_changes_between_members_as_percent_of_their_mean_size": 92.3}}}, {"quantity": "the reaction energy, in eV", "methods_and_checks": ["Plane-wave PAW DFT on slabs in the DFT code, with no zero-point terms. A learned potential proposed the structures, r²SCAN+rVV10 converged them, and any other method is a single point on those. This sort of step hasn't been checked against measurements. Where 17 of our saddles' energies from the gas were set against experiments, mostly for small molecules on silicon and metals, r²SCAN+rVV10 was off by 0.38 eV on average (70% of their mean size), and too low in 16. On the same structures the error was 0.30 eV (55%) in rev-vdW-DF2, 0.28 eV (51%) in RPBE. RPBE has no dispersion term, so can put a state that dispersion binds, as it does a large adsorbed molecule, far too high. The methods' agreement is therefore also counted without it. A value “on a cluster” is a hybrid's on the slab, corrected to the named method on a cluster that is cut from it, and so isn't independent of that hybrid's."], "members": [{"member": "Ge, bridging the two atoms of one dimer (Ge and Ge)", "note": "Its own record lists a doubt.", "r²SCAN+rVV10": 1.5, "CCSD(T) on a cluster": 1.37, "HSE06-D3(BJ)": 1.46, "rev-vdW-DF2": 1.14, "RPBE": 1.1, "ωB97M-V on a cluster": 1.46}, {"member": "Si, bridging the two atoms of one dimer (Si and Si)", "note": "Its own record lists a doubt.", "r²SCAN+rVV10": 1.75, "CCSD(T) on a cluster": 1.63, "HSE06-D3(BJ)": 1.76, "rev-vdW-DF2": 1.45, "RPBE": 1.39, "ωB97M-V on a cluster": 1.69}], "agreement": {"margin": 0.03, "all methods but CCSD(T) on a cluster and RPBE and ωB97M-V on a cluster": {"on_each_member's_sign": {"agree": 2, "disagree": 0}, "on_each_pair's_order": {"agree": 1, "disagree": 0}}, "all methods": {"on_each_member's_sign": {"agree": 2, "disagree": 0}, "on_each_pair's_order": {"agree": 1, "disagree": 0}}, "HSE06-D3(BJ) against r²SCAN+rVV10": {"on_each_member's_sign": {"agree": 2, "disagree": 0}, "on_each_pair's_order": {"agree": 1, "disagree": 0}, "mean_difference": -0.015, "mean_absolute_difference_as_percent_of_the_mean_size": 1.5, "mean_absolute_difference_in_changes_between_members_as_percent_of_their_mean_size": 20.0}, "rev-vdW-DF2 against r²SCAN+rVV10": {"on_each_member's_sign": {"agree": 2, "disagree": 0}, "on_each_pair's_order": {"agree": 1, "disagree": 0}, "mean_difference": -0.33, "mean_absolute_difference_as_percent_of_the_mean_size": 20.3, "mean_absolute_difference_in_changes_between_members_as_percent_of_their_mean_size": 24.0}, "CCSD(T) on a cluster against r²SCAN+rVV10": {"on_each_member's_sign": {"agree": 2, "disagree": 0}, "on_each_pair's_order": {"agree": 1, "disagree": 0}, "mean_difference": -0.125, "mean_absolute_difference_as_percent_of_the_mean_size": 7.7, "mean_absolute_difference_in_changes_between_members_as_percent_of_their_mean_size": 4.0}, "RPBE against r²SCAN+rVV10": {"on_each_member's_sign": {"agree": 2, "disagree": 0}, "on_each_pair's_order": {"agree": 1, "disagree": 0}, "mean_difference": -0.38, "mean_absolute_difference_as_percent_of_the_mean_size": 23.4, "mean_absolute_difference_in_changes_between_members_as_percent_of_their_mean_size": 16.0}, "ωB97M-V on a cluster against r²SCAN+rVV10": {"on_each_member's_sign": {"agree": 2, "disagree": 0}, "on_each_pair's_order": {"agree": 1, "disagree": 0}, "mean_difference": -0.05, "mean_absolute_difference_as_percent_of_the_mean_size": 3.1, "mean_absolute_difference_in_changes_between_members_as_percent_of_their_mean_size": 8.0}}}]}